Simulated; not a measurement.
{"formula": "Mn4Co8GaSi3", "space_group": "R-3m", "property": "Bader charges", "method": {"name": "r²SCAN, with Bader's analysis of the density", "program": "our DFT code", "known_error": "In our tests on over 100 crystals, our DFT code's and VASP's mean charges of an element differed by 0.01 e in the median, and by about 0.3 e at most, in perchlorates, where our DFT code's match a calculation with all the electrons."}, "notes": ["A Bader charge is not an oxidation state: in a salt it's usually smaller, and in an alloy it also counts how the atoms share the space.", "Our own script averages the atoms' charges, and gives any maximum of the density on a bond between two like atoms of a non-metal or metalloid to those atoms.", "Electrons between the atoms, as in an electride, count as an atom's unless the density has a maximum there.", "The remaining notes are on the crystal's structure and ground state.", "r²SCAN can give a metal moments that are too large, or that the real one lacks, and can choose the wrong order."], "structure": {"cell": {"a": 3.962, "c": 38.84}, "sites": [["Mn", "6c", 0, 0, 0.1254], ["Mn", "6c", 0, 0, 0.3751], ["Co", "6c", 0, 0, 0.0642], ["Co", "6c", 0, 0, 0.1875], ["Co", "6c", 0, 0, 0.3109], ["Co", "6c", 0, 0, 0.4379], ["Ga", "3a", 0, 0, 0], ["Si", "3b", 0, 0, 0.5], ["Si", "6c", 0, 0, 0.2498]], "relaxed_in": "r²SCAN", "starting_structure": "a calculated one, made by putting other elements into a structure from the Materials Project or the Crystallography Open Database and relaxing it with the learned potential PET-OMat"}, "values": {"mean_charges_e": {"Mn": 0.6, "Co": -0.38, "Ga": 0.22, "Si": 0.15}, "mean_basin_volumes_Å3": {"Mn": 9.6, "Co": 11.4, "Ga": 11.4, "Si": 11.6}}, "ground_state": {"method": "r²SCAN", "program": "our DFT code", "energy_above_hull_meV_per_atom": 0, "magnetic_order": "ferromagnetic"}, "run_times": {"this_property": ["Our DFT code, r²SCAN single point with Bader charges (16 atoms, 1,352 k-points, spin-polarised): 1.8 min on 16 vCPUs (AMD EPYC)."]}}